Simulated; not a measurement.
{"formula": "MgTeO4", "space_group": "P2/c", "property": "point defect", "of": {"defect": "Mg vacancy"}, "method": {"name": "r²SCAN supercell at one k-point, searched from several starting structures in PBEsol, corrected for its size, and set against HSE06's band edges", "program": "VASP 6.6.1, with our DFT code for the band edges and the permittivity, and pydefect 0.10.1 for the correction", "known_error": "This sort of defect wasn't checked systematically, but donors' levels deeper than 0.1 eV were 0.4 eV from measured ones on average, and anion vacancies' 0.6 eV, and localised holes were up to 0.8 eV too deep; formation energies were 0.5 eV off for Schottky and Frenkel pairs, nearly all in halides, and a like calculation of neutral oxygen vacancies was 0.8 eV off."}, "notes": ["Charges from +4 to −2 were calculated, in a supercell of 96 atoms whose images lie 10.9 Å apart. There, at one mean-value k-point, away from Γ, VASP relaxed 58 defect structures with PBEsol, and then, with r²SCAN, the best at each charge that the defect held. A relaxation stops, often at its first step in the second functional, once it is predicted to gain under 4 meV more in the first or 8 meV in the second, and that gain is counted. One that runs out of steps may have up to 50 meV left. The size correction (after Kumagai and Oba) uses a static permittivity of 8.5 to 11.0 by axis.", "Each charge's spin was chosen at a k-point that splits degenerate levels, and in PBEsol unless another came close there, so a higher one may be the true one. Only the nearest neighbours are listed, so longer bonds may be left out. HSE06 often makes so wide a gap too narrow, by a few tenths of an eV or, in the widest, by over 2 eV, so levels may lie further from one edge or both than is given, and one just inside the true gap may be missed. The edges' error also passes into the formation energies of charged states, and of those with a shallow or localised carrier.", "The remaining notes are on the crystal's structure and ground state.", "The gap in r²SCAN is typically 20 to 30% too narrow, by our tests."], "caution": "Some of these results are doubtful; see the notes after them.", "structure": {"cell": {"a": 4.689, "b": 5.599, "c": 5.038, "beta": 93.11}, "sites": [["Mg", "2e", 0, 0.1525, 0.25], ["Te", "2f", 0.5, 0.6662, 0.25], ["O", "4g", 0.24, 0.1229, 0.5949], ["O", "4g", 0.2818, 0.395, 0.0665]], "relaxed_in": "r²SCAN", "starting_structure": "a calculated one from the Materials Project"}, "values": {"host_band_gap_eV": 3.62, "stable_charges": [0, -1, -2], "further_charges_may_be_stable": true, "transition_levels": [{"charges": "0/-1", "above_valence_band_eV": null, "below_conduction_band_eV": null}, {"charges": "-1/-2", "above_valence_band_eV": 2.02, "below_conduction_band_eV": 1.6, "kind": "hole localised at the defect"}], "formation_energy_with_fermi_level_at_valence_band_top_eV": {"+3": 3.3, "+2": 3.83, "+1": 4.62, "0": null, "-1": 6.36, "-2": 8.38}, "formation_energy_with_fermi_level_in_mid_gap_eV": null, "growth_for_these_energies": {"chemical_potentials_from_elements_at_0_K_eV": {"Mg": -5.38}, "in_equilibrium_with": ["solid Mg₃TeO₆ from the Materials Project", "solid Mg₂Te₃O₈ from the Materials Project"]}, "unpaired_electrons": {"0": 2, "-1": 1, "-2": 0}, "capture_of_a_carrier": {"charge_before": -1, "captures": "electron", "zero_phonon_line_eV": 1.6, "relaxation_energy_eV": 1.17, "mean_phonon_energy_meV": 62, "huang_rhys_factor": 18.9, "classical_barrier_to_nonradiative_capture_eV": 0.04, "emission_peak_if_radiative_eV": null, "emission_width_at_300_K_eV": null}}, "ground_state": {"method": "r²SCAN", "program": "our DFT code", "energy_above_hull_meV_per_atom": 0, "magnetic_order": "none"}, "notes_on_the_results": {"notes": ["Aligned by the mean electrostatic potential, HSE06's valence-band top lies 0.88 eV below r²SCAN's, and its conduction-band bottom 0.30 eV above r²SCAN's, whose gap is 2.43 eV with the supercell's settings. These values leave out spin–orbit coupling, which hardly changes the ground state's gap. Unless it is said below, a deep level stays put while those edges move, so its depth changes by that edge's shift.", "At the level (−1/−2) the hole is localised on a single O (one with 1 Mg and 1 Te neighbours). Its energy is taken from the orbital that it empties, in the distorted cell with that orbital filled, since r²SCAN would spread it out, and moves with the valence-band top from r²SCAN to HSE06.", "At a charge of −2, its 6 nearest O (at first 2.02 to 2.14 Å away) move about 0.05 Å outwards. At a charge of 0, with two unpaired electrons and 69% of the atoms' spin on four O, its 6 nearest O (at first 2.02 to 2.14 Å away) move about 0.05 Å outwards. At a charge of +1, with one unpaired electron and 60% of the atoms' spin on two O, its 6 nearest O (at first 2.02 to 2.14 Å away) move by up to 0.1 Å outwards and 0.3 Å inwards, and two O have formed a bond of 1.44 Å. At a charge of +2, one O atom nearby moves 1.8 Å, into the empty site, and then has 2 O at 1.40 to 1.51 Å. At a charge of +3, with one unpaired electron and 74% of the atoms' spin on one O, one O atom nearby moves 1.9 Å, into the empty site, and then has 2 O at 1.41 to 1.49 Å. At a charge of −1 the defect has the localised hole. 82% of its orbital is on one O, with 8% on another O nearby. The first O's bond to Te, of 1.79 Å, lengthens by 0.11 Å, and its bond to Mg, of 1.98 Å, lengthens by 0.14 Å.", "By these energies the crystal can't form from O₂ at 1000 K and 1 bar (−1.10 eV for O), so the growth that needs the least of that gas is taken, whether or not it is the best.", "At a charge of −1 the defect can capture an electron from the conduction-band bottom, which frees 1.60 eV. The atoms then move, by 2.3 amu^½ Å in mass-weighted distance, and give 1.17 eV to phonons, so the emission peaks at 0.43 eV. Of that relaxation, 0.32 eV is the correction for the cell's size, mostly for the ions' polarisation beyond it. The motion and its forces are only those within the cell. By the forces that set off that motion, the phonons' mean energy is 62 meV, and so the Huang–Rhys factor is 19. That makes the band 0.63 eV wide at half its height in the cold, and 0.69 eV at 300 K. The two states' parabolas cross 0.04 eV up, which is the classical barrier to capture without light. Any error in HSE06's gap passes into these energies. Stiff modes rule the phonons' mean energy, so the Huang–Rhys factor is a lower bound. By these energies so much of what the capture frees goes to phonons that it would hardly give light, so its peak and width are only for information. In our tests in GaN, this method's emission peaks were 0.15 to 0.9 eV too low.", "At a charge of 0 at least one starting structure didn't settle, or rearranged the whole cell, and is left out. At a charge of 0 or above, the vacancy's holes can bond the anions around it in many ways. So further starting structures brought those anions together, or moved one towards the empty site. The most promising new structures, if any, were also relaxed in r²SCAN, and count where it finds them clearly lower. A still lower one isn't ruled out.", "Where this defect's charge is +4, +3 or +2, an atom has left its site, or a carrier lies some way off, so the defect has no clear centre. The size correction's point charge is then put at whichever of several places, among the defect's parts, makes the correction largest. One point charge describes so extended a defect only roughly, so those energies and their levels are less sure.", "At a charge of 0 the second hole comes out 1.13 eV less deep than the first, but from plain r²SCAN, which tends to spread such carriers. So that charge may well lie lower, and its energy and levels aren't settled. That charge may be the lowest in mid-gap, so the energy there isn't settled. By this method a hole also traps itself in the perfect crystal, by 0.70 eV, so no more than the rest of its depth binds it to the defect. Whether a charge more positive than 0 is stable isn't known, since that turns on an energy that this method can't give.", "These numbers aren't settled, and are only for information. With the Fermi level at the valence-band top, the formation energy came out at 4.26 eV at a charge of +4 and 5.47 eV at 0. Counted from the valence-band top, the runs put the level (+3/+2) at 0.53 eV, the level (+2/+1) at 0.79 eV, the level (+1/0) at 0.85 eV and the level (0/−1) at 0.89 eV. In mid-gap the formation energy came out at 4.55 eV."]}, "run_times": {"this_property": ["Our DFT code, r²SCAN single point (12 atoms, 72 k-points): 8 s on 4 vCPUs (Intel Xeon Platinum 8488C).", "Our DFT code, HSE06 single point with band energies (12 atoms, 72 k-points, bands at 1 k-point): 50 s on 16 vCPUs (Intel Xeon).", "Our DFT code, r²SCAN single point with band energies (12 atoms, 160 k-points, bands at 4 k-points): 12 s on 4 vCPUs (Intel Xeon).", "Our DFT code, r²SCAN DFPT Γ-point phonons, permittivity and Born charges with their ground state (12 atoms, 108 k-points, further k-points of its own for the field's response): 76 s on 4 vCPUs (AMD EPYC).", "pydefect, finite-size charge corrections, 62 runs: 2 to 6 s each on 4 vCPUs (AMD EPYC), summing to 2.6 min.", "Its runs, timed or not, include those on the perfect crystal, and any on an element, but not those behind its hull of competing phases."]}}